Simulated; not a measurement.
{"fragment": "Co(CH2CHCH2)(CO)3", "formula": "CoC6H5O3", "covered_by": "CH3*, 8 in the cell, or 5.1 a nm²", "face": "CoSi(100)", "about": "Part of a network of reactions for the thermal atomic layer deposition of CoSi on itself. The slab was cut from the crystal at rev-vdW-DF2's lattice (a = 4.419 Å), and is 7.5 Å thick, with its lowest 50% of atoms held and Co and Si outermost. In rev-vdW-DF2 it had the lowest surface energy, by only 1 to 3%, of 29 endings of 6 low-index faces that aren't polar, each in its smallest cell, at chemical potentials midway between those of the film's equilibria with its two neighbouring solids. In rev-vdW-DF2's tests of this slab with Cl, CO and an adatom, a finer k-mesh than the energies' moved an energy of adsorption by up to 0.008 eV (0.5%), a wider cell (where the site was the same) by 0.005 eV (0.3%), and more held layers by 0.01 eV (0.7%), where the percentages are of those energies' mean size. The clean slab has no moment in rev-vdW-DF2, but r²SCAN+rVV10 has a magnetic state that is 20 meV an atom lower, which isn't used.", "method": "Plane-wave PAW DFT in our DFT code. rev-vdW-DF2 made the structures and vibrations, from starts that learned potentials proposed, and r²SCAN+rVV10, optB88-vdW and RPBE are single points on those structures. optB88-vdW is close kin to rev-vdW-DF2, so their agreement shows little. RPBE has no dispersion, so it binds large fragments too weakly, to the slab and to each other. A star marks what is adsorbed. Energies are electronic, with no zero-point energy unless they say so. PET-MAD ran with D3 dispersion. The slab is Co64Si64, with its lowest 64 atoms held, in a cell of 1.56 nm² by 27.5 Å, with a dipole correction. Its k-mesh is 2×2 shifted for structures and 2×2 shifted for energies, which are extrapolated from a Gaussian smearing of 0.2 eV. Each energy had a search for lower electronic states. rev-vdW-DF2's also tested for a magnet, and the other methods have spin only where it found one. In a bond or a structure the slab's atoms are marked (s) and the layer's (l), and z is from the slab's highest atom under the layer alone. Atoms count as bonded within 1.22 times the sum of their covalent radii plus 0.1 Å, and hollows of different stacking aren't told apart. Wavenumbers are with the slab held still, so by the reduced mass the stretch of a bond to one of its atoms is too low, by up to about half where that atom is much the lighter. The layer is held still too, so the stretch of a heavy atom's bond to one of its light atoms can be several times too low. The layer's copies are spectators, and whatever the equation names is added to them. Every structure has that same count, which stay whole on the slab but are arranged anew, and its energy is taken against the layer alone, as its own search arranged it, which needn't be the lowest way. What is added can squeeze the spectators into the rest of a small cell, which can cost more than on a wide face at this coverage. Only a metal atom that is added, bare or in a complex, may bond to spectators, and not if one of its ligands is their like. Any other bond to one counts as another species, and so as another step. Whether such a layer would form, or last at a process's temperature, isn't tested here.", "the_layer_alone_in_rev-vdW-DF2": {"copies_by_their_bonds": {"C to 1 Co and 1 Si; H to 1 Co": 8}}, "known_errors": ["Against 9 binding energies of H, O and small molecules on Ru, Rh and Ir, derived from measurements, the mean absolute error was 0.33 eV (29% of the mean size) in rev-vdW-DF2, 0.49 (43%) in r²SCAN+rVV10, 0.33 (29%) in optB88-vdW and 0.29 (25%) in RPBE. In rev-vdW-DF2, all of them were too strong. RPBE's error is mostly that of NH₃ and two alkanes, which it binds too weakly or not at all. In rev-vdW-DF2, 7 differences between them of over 0.2 eV (0.61 on average) were 25% off, and 100% had the right sign. So rev-vdW-DF2 missed our pass mark (0.2 eV and 25%, with differences under 50% off and 85% right in sign). Trends between faces are barely tested. No measured case had a halogen, a precursor or a large ligand, or was on Mo or a compound.", "In all 26 whole reactions that were checked against tabulated enthalpies (of metal halides, carbonyls and RuO₄), all four methods put the way from the gaseous precursor to the film too far uphill, by a mean 1.6 to 1.9 eV a molecule (47% to 57% of the mean size). Their spread doesn't show this error, and how it's shared among the steps is unknown.", "That check is of clean faces. Among spectators only two values were checked, water's binding among O on Ru and CO's barrier to burning among O on Rh (with 0.44 of a layer, against the measured 0.5), and the mean absolute error was 0.18 eV (20% of the mean size) in rev-vdW-DF2, 0.33 (37%) in r²SCAN+rVV10, 0.18 (21%) in optB88-vdW and 0.27 (30%) in RPBE. These are too few for a pass.", "A lower arrangement may exist. A fragment that is no step's reactant has seldom had such a start.", "Of 161 random states and tops on covered faces, a search twice as long from another seed found one lower by over 0.1 eV for 29 (18%), by 1.12 eV at most, and only a higher one for 25. It found one for 1 of the 2 that had none.", "In 14 random cases with no spin in the narrower cells, VASP's r²SCAN+rVV10 gave the saddles' heights over their two ends within 0.008 eV of this program's on average (1.0% of their mean size), and 0.04 eV at worst."], "search": "The learned potential PET-MAD relaxed 56 starts, and then 32 changes to the lowest. The starts brought the free molecule down onto the layer or into a hole in it, or took its poses from the clean face, so a lower form may lie behind a barrier. Another learned potential relaxed the lowest again. DFT relaxed 6 of the proposed structures.", "reaction": "Co(CH2CHCH2)(CO)3(g) → Co(CH2CHCH2)(CO)3*", "its_energy_eV": {"covered": {"rev-vdW-DF2": -1.22, "r²SCAN+rVV10": -1.31, "optB88-vdW": -1.39, "RPBE": 0.89, "range": "2.28 eV, 190% of their mean size (0.17 eV without RPBE)", "signs": "differ, but only by RPBE's"}, "clean": {"rev-vdW-DF2": -2.01, "r²SCAN+rVV10": -2.34, "optB88-vdW": -1.94, "RPBE": -0.17}}, "rise_from_the_clean_face_eV": {"rev-vdW-DF2": 0.79, "r²SCAN+rVV10": 1.03, "optB88-vdW": 0.55, "RPBE": 1.06, "range": "0.51 eV, 59% of their mean size (0.48 eV without RPBE)", "signs": "agree"}, "entrance": "PET-MAD pressed the molecule through the layer onto the slab and lifted it off in several ways, and DFT relaxed only the highest point of the lowest one or two, with the height of its centre held and springs that keep its bonds from stretching far, which can raise it. A point whose layer then moved by over 0.8 Å is passed over, so the easiest way in may be lower. It lay 4.2 Å from the slab, and at 0.05 eV against the free molecule in rev-vdW-DF2. So no clear barrier over the gas was seen, but the potential may hide one further in. The layer moved by up to 0.3 Å in that relaxation, so a point further in may lie higher.", "in_rev-vdW-DF2": {"bonded": "Co to 1 Co and 1 Si; C to 1 Co; C to 1 Co and 1 Si; O to 1 Co", "bonded_on_the_clean_face": "Co to 2 Co and 1 Si; C to 1 Co (×2); C to 1 Co and 1 Si; O to 1 Si", "bonds_to_the_slab_Å": {"Co1–Si(s)": [2.39], "Co1–Co(s)": [2.73], "C12–Co(s)": [1.78], "C14–Co(s)": [1.99], "C14–Si(s)": [2.12], "O15–Co(s)": [2.02]}, "own_bonds_Å": {"Co1–C2": 2.17, "Co1–C5": 2.03, "C2–C5": 1.4, "Co1–C7": 2.08, "C5–C7": 1.42, "Co1–C10": 1.78, "C10–O11": 1.15, "Co1–C12": 2.24, "C12–O13": 1.18, "Co1–C14": 1.82, "C14–O15": 1.23}, "bader_charge_e": -0.87, "bader_charges_e": {"Co1": 0.53, "C2": -0.12, "C5": -0.09, "C7": -0.1, "C10": 0.95, "O11": -1.12, "C12": 0.74, "O13": -1.14, "C14": 0.34, "O15": -1.08}, "work_function_eV": {"the_layer_alone": 3.96, "with_it": 4.37}, "wavenumbers_cm-1": "54 65 83 86 96 115 130 145 163 167 183 302 316 335 357 377 392 405 440 465 480 488 528 564 577 751 786 899 912 947 971 1009 1199 1212 1381 1458 1490 1547 1803 1996 2997 3021 3042 3107 3128", "to_the_nearest_spectators_Å": ["O13–H(l) 2.24", "H6–H(l) 2.24", "O13–H(l) 2.48"], "structure_Å": "Co1 0.00 0.00 2.19; C2 0.15 -1.91 3.19; H3 0.44 -1.66 4.22; H4 0.74 -2.70 2.71; C5 -1.12 -1.61 2.69; H6 -1.51 -2.13 1.81; C7 -1.79 -0.45 3.16; H8 -1.67 -0.11 4.19; H9 -2.71 -0.14 2.67; C10 0.77 0.93 3.50; O11 1.18 1.60 4.33; C12 2.12 -0.51 1.66; O13 2.99 -0.48 2.46; C14 -0.85 1.47 1.53; O15 -1.40 2.50 1.92; Si(s) -0.74 0.11 -0.08; Co(s) 1.47 -0.76 0.02; Co(s) -1.65 2.34 -0.08; H(l) 3.36 -2.68 2.32; H(l) -1.75 -4.35 1.64; H(l) 4.03 1.77 2.42"}, "doubts": ["Some of these results are doubtful; see the notes after them."], "notes_on_the_results": {"doubts": ["Co(CH2CHCH2)(CO)3* on the clean face has a moment, but r²SCAN+rVV10 would make the whole slab a magnet. So that method ran without spin, and its energy includes rev-vdW-DF2's change with spin, of -0.00 eV.", "In rev-vdW-DF2 2 of 6 starts of Co(CH2CHCH2)(CO)3* on the clean face didn't stay as they were. The lowest of those became Co(CH2CHCH2)(CO)2* + CO*, 0.00 eV below the given state, which may be short-lived."]}, "run_times": ["a search for a fragment's layers with the learned potential PET-MAD (224 atoms): 8,632 s on 16 vCPUs (AMD EPYC).", "anneals by molecular dynamics, and relaxations with a learned potential, and not DFT (160 atoms): 104 s on one shared H100.", "relaxations with a learned potential, and not DFT, 2 runs (160 to 175 atoms): 1 to 2 s each on one shared H100.", "rev-vdW-DF2 relaxation of a slab in our DFT code, 10 runs (160 to 175 atoms): 235 to 5,131 s each on 16 vCPUs (AMD EPYC, Intel Xeon).", "rev-vdW-DF2 single point on a slab in our DFT code, with a search for lower electronic states, 7 runs (160 to 175 atoms): 142 to 5,291 s each on 16 vCPUs (Intel Xeon).", "a search for a fragment's poses with the learned potential PET-MAD (143 atoms): 3,067 s on 16 vCPUs (AMD EPYC).", "a search for a fragment's poses among spectators with the learned potential PET-MAD (175 atoms): 1,759 s on 16 vCPUs (AMD EPYC).", "r²SCAN+rVV10 single point on a slab in our DFT code, with a search for lower electronic states, 4 runs (160 to 175 atoms): 285 to 416 s each on 16 vCPUs (AMD EPYC, Intel Xeon).", "optB88-vdW single point on a slab in our DFT code, with a search for lower electronic states, 4 runs (160 to 175 atoms): 58 to 95 s each on 16 vCPUs (AMD EPYC, Intel Xeon).", "RPBE single point on a slab in our DFT code, with a search for lower electronic states, 4 runs (160 to 175 atoms): 51 to 86 s each on 16 vCPUs (AMD EPYC, Intel Xeon).", "rev-vdW-DF2 force constants of an adsorbate by finite differences in our DFT code, 3 runs (175 atoms): 930 to 2,172 s each on 16 vCPUs (AMD EPYC, Intel Xeon).", "rev-vdW-DF2 relaxation with a molecule's height held in our DFT code, with the learned potential PET-MAD choosing the steps, 2 runs (175 atoms): 486 to 611 s each on 16 vCPUs (AMD EPYC, Intel Xeon)."]}